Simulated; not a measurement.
{"formula": "Nb6Mo5Co", "space_group": "Immm", "property": "magnetic moments under pressure", "method": {"name": "r²SCAN, from cells of slightly less and more volume with the shape and atoms relaxed, at 0 K", "program": "dft", "known_error": "In our tests of r²SCAN on three strongly magnetic metals, the net moment's fall with pressure was within 12% of the measured one in two of them, but three times too small in YFe₂, and in 29 crystals whose d ln m/d ln V was 1 or more, another meta-GGA found no magnetic order in half, and typically differed by a factor of two in the rest."}, "notes": ["The remaining notes are on the crystal's structure and ground state.", "r²SCAN puts the magnetic metals Cr, Fe and Co too low in energy beside many of their compounds, so one that has been made can seem unstable, most of all where that element is among its competing phases.", "r²SCAN can give a metal moments that are too large, or that the real one lacks, and can choose the wrong order."], "structure": {"cell": {"a": 4.515, "b": 6.394, "c": 13.597}, "sites": [["Nb", "4g", 0, 0.2502, 0], ["Nb", "8l", 0, 0.2498, 0.3341], ["Mo", "2b", 0, 0.5, 0.5], ["Mo", "4i", 0, 0, 0.1671], ["Mo", "4j", 0.5, 0, 0.3365], ["Co", "2c", 0.5, 0.5, 0]], "relaxed_in": "r²SCAN", "starting_structure": "a calculated one from the Alexandria database"}, "values": {"log_moment_slope_with_log_volume": 1.84, "hydrostatic_bulk_modulus_GPa": 215}, "ground_state": {"method": "r²SCAN", "program": "dft", "energy_above_hull_meV_per_atom": 28, "magnetic_order": "antiferromagnetic"}, "notes_on_the_results": {"notes": ["With 2% less and more volume (steps of 0.02 in ln V), and the shape and atoms relaxed, in the same magnetic order, the pressure changes by +4.47 and −4.12 GPa, which is a bulk modulus of 215 GPa. Each 1% of volume changes a by 0.32%, b by 0.34% and c by 0.34%.", "The integral of the spin density's size, which is 0.18 μB per atom, changes by −3.75% when squeezed and by +3.60% when stretched, so d ln m/d ln V is 1.84."]}, "run_times": {"this_property": ["r²SCAN relaxation in a fixed cell, 7 runs (24 atoms, 240 k-points, spin-polarised): from 58 s (1 step) to 5.3 min (4 steps) on 16 vCPUs, summing to 23 min."]}}